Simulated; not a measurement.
{"formula": "TiAgGa2", "space_group": "P4/mmm", "property": "relaxed structure and formation energy", "method": {"name": "r²SCAN", "program": "dft", "known_error": "On alloys and other crystals with few anions or none in our tests, it missed measured formation enthalpies by 0.05 eV per atom and volumes by 1.5% on average. Its competing phases and elements may have used any of our builds. Put on one zero, their energies agreed within 0.13 meV per atom in nine of ten, but about one magnetic run in fifty ended in another state."}, "notes": ["A learned potential took the relaxation's first steps, and DFT finished it. No distortion of lower symmetry was looked for, except any that an order of spins or orbitals brings, so the crystal may be unstable against one.", "The hull is built from a list of measured and predicted phases of these elements, in the same method. Most of those were relaxed by a learned potential and then loosely by DFT, which in a few left the potential's cell as it was.", "In our tests the cohesive energies of 22 transition metals missed by 0.4 eV per atom on average, and a compound carries its elements' errors in proportion.", "The states at the Fermi level are averaged over about 0.1 eV.", "The formation energy is relative to ω-Ti (lower in r²SCAN than its usual form), fcc Ag and α-Ga.", "Our list of phases has no other structure of this formula, so none was compared."], "values": {"formation_energy_eV_per_atom": -0.28, "energy_above_hull_meV_per_atom": 83, "cohesive_energy_eV_per_atom": 3.59, "band_gap_eV": 0.0, "states_at_fermi_level_per_eV_per_atom": 0.41, "unenhanced_sommerfeld_coefficient_mJ_per_K2_per_mol_of_atoms": 0.96, "density_g_per_cm3": 7.71, "volume_Å3_per_atom": 15.89, "magnetic_order": "none", "dimensions_of_bonding": 3, "is_polar": false, "nearest_neighbours_Å": {"Ag–Ga": 2.79, "Ti–Ga": 2.79}, "neighbours": {"Ti": "8 Ga at 2.79 Å and 4 Ag at 2.89 Å [cuboctahedron]", "Ag": "8 Ga at 2.79 Å and 4 Ti at 2.89 Å [cuboctahedron]", "Ga": "4 Ti at 2.79 Å, 4 Ag at 2.79 Å and 4 Ga at 2.89 Å [cuboctahedron]"}, "shortest_distances_of_other_pairs_Å": {"Ti–Ti": 3.82, "Ag–Ag": 3.82}, "lowest_mixture_of_other_formulas": [{"formula": "TiGa2", "space_group": "I4_1/amd", "share_of_atoms": 0.75, "formation_energy_eV_per_atom": -0.483, "structure_is_from": "the Materials Project"}, {"formula": "Ag", "share_of_atoms": 0.25}], "energy_above_that_mixture_meV_per_atom": 83}, "structure": {"cell": {"a": 4.081, "c": 3.817}, "sites": [["Ti", "1a", 0, 0, 0], ["Ag", "1c", 0.5, 0.5, 0], ["Ga", "2e", 0, 0.5, 0.5]], "relaxed_in": "r²SCAN", "before_relaxation": {"source": "a calculated one from the Alexandria database", "space_group": "P4/mmm", "cell": {"a": 4.108, "c": 3.867}, "sites": [["Ti", "1a", 0, 0, 0], ["Ag", "1c", 0.5, 0.5, 0], ["Ga", "2e", 0, 0.5, 0.5]]}}, "notes_on_the_results": {"notes": ["No lower state came from starting with parallel or opposed spins."]}, "run_times": {"relaxation_and_ground_state": ["The learned potential PET-MAD, first guess at the structure, which DFT may not use (4 atoms): 10 s on 4 vCPUs (AMD EPYC).", "r²SCAN single point, 13 runs: from 5 s (4 atoms, 576 k-points, light settings) to 18 s (4 atoms, 490 k-points, spin-polarised, light settings) on 4 vCPUs (Intel Xeon), summing to 2.3 min.", "r²SCAN relaxation (4 atoms, 588 k-points, 6 steps): 15 s on 4 vCPUs (Intel Xeon).", "r²SCAN relaxation (4 atoms, 3,072 k-points, 4 steps): 7 s on 16 vCPUs (Intel Xeon).", "r²SCAN single point with band energies (4 atoms, 686 k-points, bands at 307 k-points): 19 s on 4 vCPUs (Intel Xeon).", "Together these used 14 vCPU-minutes."]}}